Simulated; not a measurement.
{"formula": "RbCrTe2", "space_group": "P-3m1", "property": "band gap", "method": {"name": "HSE06, without phonons or spin–orbit coupling, but for the values that name the coupling", "program": "dft", "known_error": "In our tests on 44 magnetic insulators of 3d metals, HSE06 missed the measured gap, mostly an edge of absorption, by 0.7 eV on average, and was usually too wide."}, "notes": ["Whether the gap is direct is judged in the zone of the magnetic cell, which is twice as large as the crystal's primitive cell and folds its bands.", "HSE06 can open a false gap in a magnetic chalcogenide, pnictide or intermetallic compound of V, Cr, Fe, Co or Ni that is really a metal, or make a real gap far too wide: in one of our tests three times the measured one.", "That is with the moments along c, and is only an estimate, since a magnet's band edges may be other states in the two methods.", "The remaining notes are on the crystal's structure and ground state.", "r²SCAN+rVV10 can choose the wrong magnetic order, or give one to a crystal that really has none."], "caution": "The crystal's structure or ground state is in some doubt; see the notes after the results.", "values": {"band_gap_eV": 0.93, "gap_type": "indirect", "least_direct_gap_eV": 1.63, "band_gap_with_spin_orbit_eV": 0.63}, "structure": {"cell": {"a": 4.135, "c": 8.274}, "sites": [["Rb", "1a", 0, 0, 0], ["Cr", "1b", 0, 0, 0.5], ["Te", "2d", "1/3", "2/3", 0.326]], "relaxed_in": "r²SCAN+rVV10", "starting_structure": "a calculated one, made by putting other elements into a structure from the Materials Project or the Crystallography Open Database and relaxing it with the learned potential PET-OMat"}, "ground_state": {"method": "r²SCAN+rVV10", "program": "dft", "energy_above_hull_meV_per_atom": 0, "band_gap_eV": 0.66, "band_gap_with_spin_orbit_eV": 0.36, "magnetic_order": "antiferromagnetic", "kind_of_order_is_decided_in_this_method": false}, "notes_on_the_results": {"notes": ["The gap with spin–orbit coupling is HSE06's, less the 0.30 eV that the coupling takes from the gap in r²SCAN+rVV10 on this structure.", "The remaining notes are on the crystal's structure and ground state.", "The magnetic order is undecided, since the lowest states are too close to rank with confidence."]}, "run_times": {"this_property": ["HSE06 single point with band energies, 2 runs (8 atoms, 36 k-points, bands at 6 k-points, spin-polarised): 35 to 50 s each on 16 vCPUs (Intel Xeon).", "PBEsol+U single point, 6 runs (8 atoms, 16 k-points, spin-polarised): 8 to 12 s each on 4 vCPUs (Intel Xeon), summing to 66 s.", "PBEsol+U search for the lowest filling of the orbitals (8 atoms, 16 k-points, spin-polarised, light settings): 6 s on 4 vCPUs (Intel Xeon).", "Together these used 27 vCPU-minutes."]}}